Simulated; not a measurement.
{"formula": "ScIr2", "space_group": "Fd-3m", "property": "relaxed structure and ground state", "method": {"name": "MS2", "program": "VASP 6.6.1", "in_general": "The crystal is relaxed with density functional theory in VASP, a plane-wave PAW code, using MS2, a meta-GGA functional, with spin. DFT starts from a learned potential's guess (PET-MAD or PET-OMat) where that lies near the starting structure, and from the starting structure too where the guess goes far. A few collinear magnetic orders are tried wherever a moment survives, and the relaxation keeps the starting symmetry unless such an order lowers it. All this is at 0 K, for perfectly ordered crystals, without zero-point energy, spin–orbit coupling, a Hubbard U or long-range dispersion forces. VASP gives the energies, forces and stresses, and our own optimiser moves the atoms and the cell, with the stress corrected for the finite cutoff. In our tests, runs on one structure settled in states up to 0.17 eV per atom apart, and volumes were up to 8% too small."}, "values": {"volume_Å3_per_atom": 16.38, "density_g_per_cm3": 14.51, "formation_energy_eV_per_atom": -0.721, "band_gap_eV": 0.0, "magnetic_order": "none"}, "structure": {"origin_choice": 2, "cell": {"a": 7.326}, "sites": [["Sc", "8a", 0.125, 0.125, 0.125], ["Ir", "16d", 0.5, 0.5, 0.5]], "relaxed_in": "MS2", "starting_structure": "a measured one from the Crystallography Open Database", "before_relaxation": {"space_group": "Fd-3m", "origin_choice": 2, "cell": {"a": 7.348}, "sites": [["Sc", "8a", 0.125, 0.125, 0.125], ["Ir", "16d", 0.5, 0.5, 0.5]]}}, "measured": ["Measured at an unlisted temperature: a = 7.348 Å (Compton and Matthias, Acta Crystallographica 12, 651, 1959; COD 2310175). The relaxed volume is 0.9% smaller."], "notes_on_the_results": {"notes": ["Relaxed ScIr₂: space group Fd-3m, 6 atoms in the primitive cell, 16.38 Å³ per atom, 14.51 g/cm³", "Neighbours: Sc has 12 Ir at 3.04 Å and 4 Sc at 3.17 Å. Ir has 6 Ir at 2.59 Å and 6 Sc at 3.04 Å [icosahedron].", "Formation energy: −0.721 eV per atom, from hcp Sc (space group P6_3/mmc, ferromagnetic in MS2, unlike the real metal) and fcc Ir (space group Fm-3m).", "Magnetism: no moments. No lower state came from starting with parallel or opposed spins.", "Band gap (MS2): none, so it is a metal. The density of states at the Fermi level, averaged over about 0.1 eV, is 0.61 per eV per atom."]}, "run_times": {"this_calculation": ["VASP, MS2 single point, 8 runs (6 atoms): from 67 s (6×6×6 k-mesh, light settings) to 3.2 min (6×6×6 k-mesh, spin-polarised, light settings) on 4 vCPUs (AMD EPYC), summing to 16 min.", "VASP, MS2 single point (12 atoms, 108 k-points, spin-polarised, light settings): 5.2 min on 16 vCPUs (AMD EPYC).", "The learned potential PET-OMat, finite-difference Hessian to precondition DFT's relaxation (6 atoms): 12 s on 4 vCPUs (AMD EPYC).", "VASP, MS2 relaxation (6 atoms, 6×6×6 k-mesh, 3 steps): 3.8 min on 4 vCPUs (AMD EPYC).", "VASP, MS2 single point with band energies (6 atoms, 432 k-points, bands at 51 k-points): 4.1 min on 4 vCPUs (Intel Xeon).", "Together these used 3.0 vCPU-hours."]}}